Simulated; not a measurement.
{"formula": "MgMnTe2", "space_group": "P-4m2", "property": "phonon spectrum", "method": {"name": "harmonic phonons by finite displacements in r²SCAN+rVV10", "program": "The DFT code for the forces and phonopy 4.13 for the dynamical matrices, with our own scripts for the force constants, their interpolation and the sums", "known_error": "In our tests of r²SCAN on magnetic insulators, mostly with a U, the highest optical frequency at Γ, without any longitudinal shift, was typically 1% from the measured one and at worst 35% (17 crystals), and the entropy, which lacks the spins' part, up to 22% too low (4). Those tests had phonopy's usual interpolation, and not this one, which hasn't been tested against measurement. It's least sure for the softest sound waves, which it can make too stiff or too soft, and so for the displacements, above all in layers, chains or molecules."}, "notes": ["The force constants are from frozen waves at 6 distinct wavevectors, on a superlattice that is at least 8 Å across. One further wave was calculated apart, and the interpolation doesn't use it.", "The LO–TO splitting is from Born charges and ε∞ found by perturbation theory with PBEsol+U, on the crystal as relaxed in PBEsol+U, with a U of 3.9 eV on Mn, so the longitudinal modes and the highest frequency are less sure than the rest.", "The optical frequencies at Γ are without the shift of the longitudinal modes.", "On a superlattice under 10 Å across the displacements may be off by 5% or more, since it has few of the long waves on which they rest.", "The sums over the modes are given whether or not the crystal survives to each temperature, and leave out anharmonicity, thermal expansion and the spins' part.", "An instability between the calculated wavevectors could be missed, as could a weak one to a uniform strain.", "The Debye temperature is that of a Debye spectrum with the same mean frequency, and can lie far from the usual one, which rests on the sound waves.", "The values leave out spin–orbit coupling.", "The remaining notes are on the crystal's structure and ground state.", "Without a U, the gap in r²SCAN+rVV10 of a compound with moments on an open d shell can be several times too narrow.", "With spin–orbit coupling a gap in r²SCAN+rVV10 is usually too narrow, so it needn't be nearer the real one than the gap without.", "r²SCAN+rVV10 can choose the wrong magnetic order, or give one to a crystal that really has none."], "values": {"has_imaginary_modes": false, "highest_frequency_cm-1": 292, "optical_frequencies_at_gamma_cm-1": [51, 51, 124, 188, 188, 189, 239, 239, 266], "highest_longitudinal_frequency_at_gamma_cm-1": 290, "frequencies_at_zone_boundary_cm-1": {"R": [36, 36, 38, 38, 115, 120, 187, 189, 190, 240, 255, 263], "Z": [40, 40, 44, 44, 81, 86, 187, 187, 203, 237, 237, 292], "X": [40, 43, 63, 64, 102, 105, 187, 188, 191, 239, 255, 256], "M": [51, 51, 51, 52, 124, 127, 183, 188, 188, 240, 259, 259], "A": [62, 66, 66, 66, 116, 121, 185, 185, 185, 241, 250, 250]}, "dispersion_cm-1": {"(ζ, 0, 0)": {"ζ = 0": [0, 0, 0, 51, 51, 124, 188, 189, 196, 239, 265, 266], "ζ = 1/8*": [13, 20, 34, 51, 58, 122, 188, 188, 196, 239, 263, 265], "ζ = 1/4*": [25, 38, 50, 62, 70, 119, 186, 188, 195, 239, 259, 262], "ζ = 3/8*": [34, 47, 53, 70, 88, 114, 186, 188, 193, 239, 256, 259], "ζ = 1/2": [40, 43, 63, 64, 102, 105, 187, 188, 191, 239, 255, 256]}, "(ζ, ζ, 0)": {"ζ = 0": [0, 0, 0, 51, 51, 124, 188, 189, 196, 239, 265, 266], "ζ = 1/8": [25, 25, 44, 58, 59, 121, 186, 187, 197, 239, 260, 264], "ζ = 1/4*": [35, 42, 63, 65, 87, 118, 182, 190, 193, 244, 253, 260], "ζ = 3/8*": [44, 51, 58, 58, 115, 122, 183, 188, 190, 244, 253, 258], "ζ = 1/2": [51, 51, 51, 52, 124, 127, 183, 188, 188, 240, 259, 259]}, "(0, 0, ζ)": {"ζ = 0": [0, 0, 0, 51, 51, 124, 188, 188, 202, 239, 239, 290], "ζ = 1/8*": [12, 12, 23, 51, 51, 121, 188, 188, 202, 239, 239, 290], "ζ = 1/4*": [23, 23, 44, 51, 51, 113, 187, 187, 202, 238, 238, 291], "ζ = 3/8*": [33, 33, 48, 48, 65, 100, 187, 187, 203, 238, 238, 292], "ζ = 1/2": [40, 40, 44, 44, 81, 86, 187, 187, 203, 237, 237, 292]}}, "density_of_states": {"bin_width_cm-1": 20, "percent_of_modes": [1, 8, 18, 8, 3, 11, 1, 0, 0, 25, 0, 3, 19, 3, 0]}, "mean_frequency_cm-1": 144, "mean_frequency_by_element_cm-1": {"Mg": 229, "Mn": 155, "Te": 96}, "debye_temperature_of_the_mean_frequency_K": 276, "widest_gap_cm-1": 55, "branch_groups": [{"branches": 6, "range_cm-1": [0, 127], "kinetic_energy_percent": {"Te": 81, "Mn": 13}}, {"branches": 3, "range_cm-1": [182, 203], "kinetic_energy_percent": {"Mn": 72, "Te": 27}}, {"branches": 3, "range_cm-1": [237, 292], "kinetic_energy_percent": {"Mg": 88, "Te": 11}}], "zero_point_energy_meV_per_atom": 26.8, "vibrational_free_energy_meV_per_atom": {"50 K": 25, "100 K": 19, "200 K": -7, "298 K": -43, "600 K": -198, "1000 K": -463}, "vibrational_entropy_J_per_K_mol_atoms": {"50 K": 7.6, "100 K": 17.1, "200 K": 31.0, "298 K": 40.2, "600 K": 57.1, "1000 K": 69.8}, "isochoric_heat_capacity_J_per_K_mol_atoms": {"50 K": 10.1, "100 K": 17.2, "200 K": 22.3, "298 K": 23.7, "600 K": 24.6, "1000 K": 24.8}, "isochoric_specific_heat_at_298_K_J_per_g_K": 0.283, "mean_on_site_force_constant_N_per_m": {"Mg": 81, "Mn": 90, "Te": 98}, "rms_displacement_along_one_axis_at_298_K_Å": {"Mg": 0.15, "Mn": 0.146, "Te": 0.138}, "rms_displacement_along_one_axis_at_0_K_Å": {"Mg": 0.064, "Mn": 0.054, "Te": 0.045}, "rms_displacement_by_axis_at_298_K_Å": {"Mg": {"c": 0.156, "perpendicular to c": 0.147}, "Mn": {"c": 0.15, "perpendicular to c": 0.144}, "Te": {"c": 0.144, "perpendicular to c": 0.134}}}, "structure": {"cell": {"a": 4.495, "c": 6.363}, "sites": [["Mg", "1a", 0, 0, 0], ["Mn", "1c", 0.5, 0.5, 0.5], ["Te", "2g", 0, 0.5, 0.2576]], "relaxed_in": "r²SCAN+rVV10", "starting_structure": "a calculated one from the Materials Project"}, "ground_state": {"method": "r²SCAN+rVV10", "program": "dft", "energy_above_hull_meV_per_atom": 19, "magnetic_order": "antiferromagnetic"}, "notes_on_the_results": {"notes": ["For the interpolation, each force constant, apart from the dipoles' part, which is summed by Ewald's method, is shared among its pair's periodic images, with weights that fall as the seventh power of their distance, and the shares are then adjusted to meet Born and Huang's conditions of rotational invariance and zero stress. That leaves the modes at the superlattice's own wavevectors as they were calculated.", "Calculated apart, the lowest mode is 25 cm⁻¹ at q = (1/8, 1/8, 0), where the interpolation gives 21. Wavevectors q are in the reciprocal axes of the conventional cell.", "The zone's boundary is listed only where a wave doubles the cell. The softest mode there has 78% of its kinetic energy on Te and 12% on Mn.", "The forces are those of its calculated antiferromagnetic order at 0 K.", "The dispersion's lines are in the reciprocal axes of the conventional cell, and run from Γ up to the wave that doubles the primitive cell. A point with * is interpolated, which is least sure for the lowest branches, and can make a real mode imaginary, or an imaginary one real. At ζ = 0 the longitudinal modes have their shift for that direction. On a superlattice under 10 Å across, a low mode with * can be off by half or more, as one was in our test of HfVGe."]}, "run_times": {"this_property": ["r²SCAN+rVV10 single point (8 atoms, 108 k-points, spin-polarised): 30 s on 4 vCPUs (AMD EPYC).", "r²SCAN+rVV10 single point, 27 runs (spin-polarised): from 11 s (8 atoms, 108 k-points) to 80 s (64 atoms, 12 k-points) on 16 vCPUs, summing to 13 min.", "PBEsol+U single point, 2 runs (8 atoms, spin-polarised): 5 s (32 k-points) and 8 s (147 k-points) on 4 vCPUs.", "PBEsol+U relaxation (8 atoms, 32 k-points, spin-polarised, 5 steps): 11 s on 4 vCPUs (AMD EPYC 9R45).", "PBEsol+U single point with band energies, 2 runs (8 atoms, 147 k-points, spin-polarised): 15 s (bands at 3 k-points) and 29 s (bands at 39 k-points) on 4 vCPUs (Intel Xeon 6975P-C).", "PBEsol+U DFPT permittivity and Born charges with their ground state (8 atoms, 75 k-points, 144-point k-mesh for the field's response in a reduced basis, 1,440-point k-mesh for the sum of the electric susceptibility, spin-polarised): 3.2 min on one H100 GPU.", "phonopy, phonon spectrum and thermal properties from given force constants (4 atoms): 2 s on 4 vCPUs (AMD EPYC).", "phonopy, phonon spectrum and thermal properties from given force constants (4 atoms): 1 s on 1 vCPU (Intel Xeon).", "phonopy, phonon density of states from given force constants (4 atoms): 1 s on 1 vCPU (Intel Xeon).", "phonopy, phonon dispersion from given force constants (4 atoms): 1 s on 1 vCPU (Intel Xeon).", "Together these used 3.7 vCPU-hours and 3.2 min of an H100."]}}